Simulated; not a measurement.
{"formula": "KNaO", "space_group": "P4/nmm", "property": "Bader charges", "method": {"name": "r²SCAN, with Bader's analysis of the density", "program": "our DFT code", "known_error": "In our tests on over 100 crystals, our DFT code's and VASP's mean charges of an element differed by 0.01 e in the median, and by about 0.3 e at most, in perchlorates, where our DFT code's match a calculation with all the electrons."}, "notes": ["A Bader charge is not an oxidation state: in a salt it's usually smaller, and in an alloy it also counts how the atoms share the space.", "Our own script averages the atoms' charges, and gives any maximum of the density on a bond between two like atoms of a non-metal or metalloid to those atoms.", "The remaining notes are on the crystal's structure and ground state.", "The gap in r²SCAN is typically 20 to 30% too narrow, by our tests."], "values": {"mean_charges_e": {"K": 0.77, "Na": 0.82, "O": -1.59}, "mean_basin_volumes_Å3": {"K": 19.6, "Na": 8.2, "O": 20.8}}, "structure": {"origin_choice": 2, "cell": {"a": 3.966, "c": 6.175}, "sites": [["K", "2c", 0.25, 0.25, 0.365], ["Na", "2a", 0.75, 0.25, 0], ["O", "2c", 0.25, 0.25, 0.7937]], "relaxed_in": "r²SCAN", "starting_structure": "a calculated one from the Materials Project"}, "ground_state": {"method": "r²SCAN", "program": "our DFT code", "energy_above_hull_meV_per_atom": 2, "magnetic_order": "none"}, "run_times": {"this_property": ["Our DFT code, r²SCAN single point with Bader charges (6 atoms, 384 k-points): 7 s on 4 vCPUs (AMD EPYC)."]}}